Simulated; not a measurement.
{"formula": "InCr(BF4)2", "space_group": "C2/m", "property": "band gap", "method": {"name": "HSE06, without phonons or spin–orbit coupling", "program": "dft", "known_error": "In our tests on 44 magnetic insulators of 3d metals, HSE06 missed the measured gap, mostly an edge of absorption, by 0.7 eV on average, and was usually too wide."}, "notes": ["Whether the gap is direct is judged in the zone of the magnetic cell, which is twice as large as the crystal's primitive cell and folds its bands.", "HSE06 can hold up moments and open a false gap in a compound that is really a metal, as many with one d electron or a mixed valence are.", "HSE06 with spin–orbit coupling isn't set up here for magnets.", "Spin–orbit coupling, which is left out, may change this gap.", "The remaining notes are on the crystal's structure and ground state.", "r²SCAN+U can choose the wrong magnetic order, or give one to a crystal that really has none."], "caution": "The crystal's structure or ground state is in some doubt; see the notes after the results.", "structure": {"cell": {"a": 12.28, "b": 5.204, "c": 5.857, "beta": 108.36}, "sites": [["In", "2a", 0, 0, 0], ["Cr", "2c", 0, 0, 0.5], ["B", "4i", 0.337, 0, 0.2581], ["F", "4i", 0.224, 0, 0.112], ["F", "4i", 0.4126, 0, 0.123], ["F", "8j", 0.1415, 0.2802, 0.5917]], "relaxed_in": "r²SCAN+U (U = 1 eV on Cr)", "starting_structure": "a calculated one from the Alexandria database"}, "values": {"band_gap_eV": 1.19, "gap_type": "direct", "least_direct_gap_eV": 1.19, "band_gap_with_spin_orbit_eV": null, "sizes_of_the_largest_moments_within_atomic_spheres_μB": {"Cr": 3.65}}, "ground_state": {"method": "r²SCAN+U", "program": "dft", "energy_above_hull_meV_per_atom": 102, "band_gap_eV": 0.0, "magnetic_order": "antiferromagnetic"}, "notes_on_the_results": {"notes": ["The structure was relaxed as a metal's, since r²SCAN+U leaves it no gap.", "The remaining notes are on the crystal's structure and ground state.", "The crystal's relaxation began in space group P-3m1 with 12 atoms in the primitive cell, and didn't keep that symmetry.", "The lowest calculated mixture of competing phases rests on the fitted energy of Cr, with which that metal's compounds are usually off by 0.1 eV for each of its atoms, and seldom by over 0.3. Alloys and other metal-rich compounds of Cr are left out in r²SCAN+U, and one of them might lower the mixture.", "The ground state's Fermi level lies about 0.2 eV above a gap of about 0.8 eV, with 2 electrons between them for every 24 atoms, and about 0.7 eV below a gap of about 0.4 eV, with 2 holes between them for every 24 atoms.", "The crystal comes out as a metal with its U, which suits insulators: a U favours moments, and an order of charges or orbitals that would open a gap can be missed."]}, "run_times": {"this_property": ["HSE06 single point with band energies, 2 runs (24 atoms, 60 k-points, bands at 5 k-points, spin-polarised): 57 to 58 s each on 32 vCPUs (AMD EPYC)."]}}